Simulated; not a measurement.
{"formula": "PtSiS", "space_group": "P2_13", "property": "band gap under pressure", "method": {"name": "r²SCAN, from cells of slightly less and more volume with the shape and atoms relaxed, at 0 K", "program": "dft", "known_error": "In our tests of r²SCAN on nine mostly stiff crystals without moments, the gap's dE/d ln V was on average 1.0 eV from the measured one and its dE/dP 7 meV per GPa, though a soft crystal's error per GPa can be many times that."}, "notes": ["The slopes leave out spin–orbit coupling, which can change them.", "The remaining notes are on the crystal's structure and ground state.", "The gap in r²SCAN is typically 20 to 30% too narrow, by our tests."], "values": {"gap_slope_with_pressure_meV_per_GPa": 14.5, "gap_slope_with_log_volume_eV": -2.31, "least_direct_gap_slope_with_log_volume_eV": -1.9, "hydrostatic_bulk_modulus_GPa": 159}, "structure": {"cell": {"a": 5.808}, "sites": [["Pt", "4a", 0.2597, 0.2597, 0.2597], ["Si", "4a", 0.8574, 0.8574, 0.8574], ["S", "4a", 0.6374, 0.6374, 0.6374]], "relaxed_in": "r²SCAN", "starting_structure": "a guess, made by putting other elements into another crystal's structure, and relaxing or resizing it with learned potentials"}, "ground_state": {"method": "r²SCAN", "program": "dft", "energy_above_hull_meV_per_atom": 36, "band_gap_eV": 1.58, "band_gap_with_spin_orbit_eV": 1.58, "magnetic_order": "none"}, "notes_on_the_results": {"notes": ["With 2% less and more volume (steps of 0.02 in ln V), and the shape and atoms relaxed, the pressure changes by +3.34 and −3.03 GPa, which is a bulk modulus of 159 GPa.", "The r²SCAN gap changes by +46 meV when squeezed and by −46 meV when stretched, so dE/d ln V is −2.31 eV and dE/dP is 14.5 meV per GPa.", "The least direct gap changes by +37 meV when squeezed and by −39 meV when stretched, so its dE/d ln V is −1.90 eV and its dE/dP is 11.9 meV per GPa.", "The remaining notes are on the crystal's structure and ground state.", "The crystal lies 36 meV per atom above another structure of this formula, one built by analogy with a form of PtGeS, in space group Pca2_1."]}, "run_times": {"this_property": ["r²SCAN relaxation in a fixed cell, 3 runs (12 atoms, 250 k-points): from 4 s (3 steps) to 17 s (4 steps) on 16 vCPUs, summing to 26 s.", "r²SCAN single point with band energies, 3 runs (12 atoms, 54 k-points, bands at 33 k-points): 12 s each on 4 vCPUs (Intel Xeon), summing to 36 s.", "Together these used 9.3 vCPU-minutes."]}}